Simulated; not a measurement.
{"formula": "Na6WP4", "space_group": "P6_3mc", "property": "lattice thermal conductivity", "of": {"temperature_K": 300}, "method": {"name": "the phonons' Boltzmann equation with three-phonon, four-phonon and isotope scattering, and wave-like tunnelling between branches, on forces from r²SCAN", "program": "The DFT code, phono3py 4.13 and FourPhonon 1.3, with our own scripts for the force constants", "known_error": "In our test of r²SCAN near 300 K on 44 crystals that are bonded in three dimensions, it lay typically 13% above single crystals' measured values and 50% above polycrystals', and one in ten was off by a factor of 2."}, "notes": ["The crystal is taken as perfectly ordered, and any mixing of its elements on one kind of site, as in a solid solution, would usually lower the conductivity, and greatly if their masses differ widely.", "The conductivity is a mean over directions, for the perfect lattice as it is at 0 K, whether or not that survives to this temperature.", "The force constants were fitted to the forces in 64 randomly displaced supercells, with Born charges found by perturbation theory with r²SCAN.", "The strongest bonds set the cubic forces' share, which says little of a loosely held atom.", "The carriers' medians are weighted by the heat that each mode carries, and that of the free path needn't be the product of the other two. These medians follow whichever modes still carry the heat, so more scattering can raise them.", "Branches are counted from the lowest at each wavevector.", "The phonons' mesh has 343 wavevectors, and a listed mode's share of the heat is that of all its equivalent wavevectors together. The modes nearest Γ also stand for the longer waves that the mesh misses, so their shares, and those of the lowest frequencies, depend on the mesh.", "Tunnelling between branches is in the conductivity, and is left out of the shares of the heat and of the medians.", "An element's sites are numbered in the order in which the structure lists them.", "Wavevectors q are in the reciprocal axes of the conventional cell.", "The values leave out spin–orbit coupling.", "The remaining notes are on the crystal's structure and ground state.", "The gap in r²SCAN is typically 20 to 30% too narrow, by our tests."], "values": {"conductivity_W_per_m_K": 1.9, "conductivity_by_axis_W_per_m_K": {"a": 1.8, "b": 1.8, "c": 2.2}, "isotopically_pure_conductivity_W_per_m_K": 1.9, "conductivity_in_100_nm_grains_W_per_m_K": 1.4, "conductivity_by_axis_within_one_100_nm_grain_W_per_m_K": {"a": 1.3, "b": 1.3, "c": 1.7}, "frequency_below_which_heat_is_carried_in_100_nm_grains_cm-1": {"50%": 49, "90%": 135}, "percent_of_heat_by_the_lowest_three_branches_in_100_nm_grains": 68, "lattice_thermal_diffusivity_mm2_per_s": 1.2, "isochoric_heat_capacity_MJ_per_m3_K": 1.64, "heat_carriers": {"median_free_path_nm": 29, "median_speed_km_per_s": 2.3, "median_lifetime_ps": 11, "percent_of_heat_capacity_that_carries_half_the_heat": 0.72}, "frequency_below_which_heat_is_carried_cm-1": {"50%": 38, "90%": 96}, "percent_of_heat_by_frequency_cm-1": {"0 to 20": 12, "20 to 40": 41, "40 to 60": 21, "60 to 80": 10, "80 to 100": 6, "100 to 120": 1, "120 to 140": 2, "140 to 160": 2, "over 160": 4}, "percent_of_heat_by_branch": {"1": 26, "2": 24, "3": 27, "4": 3, "5": 3, "6": 2, "7 to 66": 15}, "modes_that_carry_the_most_heat": [{"branch": 3, "at": "q = (1/7, 0, 0)", "equivalent_wavevectors": 6, "frequency_cm-1": 26, "speed_km_per_s": 4.3, "lifetime_ps": 26, "percent_of_heat": 6.6}, {"branch": 3, "at": "q = (1/7, 0, 1/7)", "equivalent_wavevectors": 12, "frequency_cm-1": 38, "speed_km_per_s": 3.9, "lifetime_ps": 14, "percent_of_heat": 5.5}, {"branch": 1, "at": "q = (1/7, 0, 1/7)", "equivalent_wavevectors": 12, "frequency_cm-1": 22, "speed_km_per_s": 2.3, "lifetime_ps": 37, "percent_of_heat": 5.4}, {"branch": 1, "at": "q = (1/7, 0, 0)", "equivalent_wavevectors": 6, "frequency_cm-1": 14, "speed_km_per_s": 2.4, "lifetime_ps": 56, "percent_of_heat": 4.4}, {"branch": 2, "at": "q = (1/7, 0, 0)", "equivalent_wavevectors": 6, "frequency_cm-1": 15, "speed_km_per_s": 2.3, "lifetime_ps": 56, "percent_of_heat": 4.2}, {"branch": 2, "at": "q = (1/7, 0, 1/7)", "equivalent_wavevectors": 12, "frequency_cm-1": 22, "speed_km_per_s": 2.4, "lifetime_ps": 27, "percent_of_heat": 4.0}, {"branch": 3, "at": "q = (0, 0, 1/7)", "equivalent_wavevectors": 2, "frequency_cm-1": 28, "speed_km_per_s": 4.0, "lifetime_ps": 32, "percent_of_heat": 3.0}, {"branch": 3, "at": "q = (1/7, 1/7, 1/7)", "equivalent_wavevectors": 12, "frequency_cm-1": 51, "speed_km_per_s": 3.4, "lifetime_ps": 9.1, "percent_of_heat": 2.2}], "heat_capacity_weighted_anharmonic_linewidth_percent_of_frequency": 2.2, "cubic_forces_at_classical_thermal_displacements_percent_of_harmonic": 21, "four_phonon_percent_of_heat_carrying_phonons_scattering": 6, "tunnelling_percent_of_conductivity": 11}, "structure": {"cell": {"a": 9.117, "c": 7.142}, "sites": [["Na", "6c", 0.1477, 0.8523, 0], ["Na", "6c", 0.4676, 0.5324, 0.3228], ["W", "2b", "1/3", "2/3", 0.7107], ["P", "2b", "1/3", "2/3", 0.0329], ["P", "6c", 0.1946, 0.8054, 0.6083]], "relaxed_in": "r²SCAN", "starting_structure": "a calculated one from the Materials Project"}, "ground_state": {"method": "r²SCAN", "program": "dft", "energy_above_hull_meV_per_atom": 0, "magnetic_order": "none"}, "notes_on_the_results": {"notes": ["The conductivity would be 6% higher without four-phonon scattering, and unchanged in the relaxation-time approximation.", "Our own correction for the longest sound waves, which phono3py's mesh samples poorly, gives 14% of the conductivity.", "The grains' walls are taken to scatter every phonon. The conductivity in grains includes 0.22 W/(m K) of tunnelling, which was calculated again with the walls' scattering added to the modes' widths. The values by axis within one grain include tunnelling.", "Tunnelling isn't calculated again for the mean values without four-phonon scattering and with one isotope of each element, but is held at 0.22 W/(m K).", "By the fitted force constants, the lowest optical mode at Γ is 81 cm⁻¹, moving the atoms mostly along c, with 65% of its kinetic energy on W, 25% on P (15% on P2) and 10% on Na; and the lowest mode of the waves that double the cell, at M, is 38 cm⁻¹, moving the atoms mostly perpendicular to c, with 47% of its kinetic energy on W, 28% on P (20% on P2) and 25% on Na (14% on Na2 and 12% on Na1). Under 40 cm⁻¹ the fit can be off by tens of cm⁻¹, and can hide a weak instability. A mode can be low because its atoms are heavy, so these shares needn't show which atom is held most loosely.", "A separate calculation of its harmonic spectrum, by frozen waves, found no imaginary mode at its own wavevectors."]}, "run_times": {"this_property": ["Drawing of randomly displaced supercells: 2 s on 4 vCPUs (AMD EPYC).", "r²SCAN single point, 68 runs: from 7 s (88 atoms, 2 k-points) to 32 s (110 atoms, 2×2×2 k-mesh) on 16 vCPUs (AMD EPYC), summing to 16 min.", "r²SCAN DFPT permittivity and Born charges with their ground state (22 atoms, 36 k-points, further k-points of its own for the field's response): 57 s on 16 vCPUs (AMD EPYC).", "phono3py and FourPhonon, phonon Boltzmann transport with three-phonon scattering and randomly sampled four-phonon processes, after a fit of force constants to given forces (22 atoms, 343 three-phonon q-points): 2.6 min on 16 vCPUs (Intel Xeon).", "Together these used 5.1 vCPU-hours."]}}